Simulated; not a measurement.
{"formula": "Tl7SbSe6", "space_group": "R3", "property": "Mössbauer parameters", "of": {"nucleus": "121Sb"}, "method": {"name": "r²SCAN+rVV10", "program": "dft", "known_error": "In our tests its isomer shifts missed 16 measured ones by 0.5 mm/s on average, and its quadrupole couplings missed 83 measured ones of various elements, three of them Sb's, by 10% in the median."}, "notes": ["The parameters are for atoms at rest. Velocities are for the γ ray of 37.13 keV. The coupling is eQVzz, for the ground level's tabulated quadrupole moment Q of −543 mb (Stone, IAEA, INDC(NDS)-0833, 2021).", "The isomer shift is against InSb, from the density at the nucleus by a straight line that is fitted to the measured shifts of 16 sites. In our tests that line put InSb itself at +0.47 mm/s, and not at zero. How well it ranks similar crystals hasn't been tested.", "Spin–orbit coupling is left out, which can move the gradients at and beside Tl and Sb. In our tests it moved some heavy elements' by next to nothing, and Bi's in Bi₂Se₃ by over half.", "The remaining notes are on the crystal's structure and ground state.", "Without spin–orbit coupling, a narrow gap in r²SCAN+rVV10 of a compound of Sb, Te, Hg or Tl can be too wide as well as too narrow."], "structure": {"cell": {"a": 8.905, "c": 19.023}, "sites": [["Tl", "3a", 0, 0, 0], ["Tl", "9b", 0.0194, 0.2427, 0.8133], ["Tl", "9b", 0.0204, 0.7868, 0.3101], ["Sb", "3a", 0, 0, 0.5409], ["Se", "9b", 0.1047, 0.337, 0.6507], ["Se", "9b", 0.1227, 0.7412, 0.1412]], "relaxed_in": "r²SCAN+rVV10", "starting_structure": "a calculated one from the Alexandria database"}, "values": {"sites": {"Sb": {"isomer_shift_mm_per_s": -3.93, "quadrupole_coupling_mm_per_s": 7.26, "Vzz_1e21_V_per_m2": -16.6, "asymmetry": 0, "Vzz_axis": "along c"}}}, "ground_state": {"method": "r²SCAN+rVV10", "program": "dft", "energy_above_hull_meV_per_atom": 56, "magnetic_order": "none"}, "notes_on_the_results": {"notes": ["By Löwdin's projections, Sb's valence shell holds 1.76 s and 2.57 p electrons, of which the p orbital along the axis of Vzz holds 0.99 electrons, and the two across it 0.79 each on average. These counts move charge from anions to cations, so they compare only between sites with like neighbours, and to about 0.03 electron. In our tests such counts followed large changes of a gradient, but not always those of about 10%. In a few test crystals an s electron was worth about −19 mm/s of shift, and a p electron +1."]}, "run_times": {"this_property": ["r²SCAN+rVV10 single point with electric field gradients (14 atoms, 98 k-points): 26 s on 16 vCPUs (Intel Xeon).", "r²SCAN+rVV10 single point (14 atoms, 98 k-points): 22 s on 16 vCPUs (Intel Xeon).", "Together these used 13 vCPU-minutes."]}}